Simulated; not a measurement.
{"formula": "FeOF", "space_group": "P2_1/c", "property": "Bader charges", "method": {"name": "r²SCAN+U (U = 2.5 eV on Fe), with Bader's analysis of the density", "program": "our DFT code", "known_error": "In our tests on over 100 crystals, our DFT code's and VASP's mean charges of an element differed by 0.01 e in the median, and by about 0.3 e at most, in perchlorates, where our DFT code's match a calculation with all the electrons."}, "notes": ["A Bader charge is not an oxidation state: in a salt it's usually smaller, and in an alloy it also counts how the atoms share the space.", "Our own script averages the atoms' charges, and gives any maximum of the density on a bond between two like atoms of a non-metal or metalloid to those atoms.", "The remaining notes are on the crystal's structure and ground state.", "In our tests on oxides, the gap in r²SCAN with a U missed measured ones by 0.5 eV on average, and was about as often too wide as too narrow.", "r²SCAN+U can choose the wrong magnetic order, or give one to a crystal that really has none."], "caution": "The crystal's structure or ground state is in some doubt; see the notes after the results.", "structure": {"cell": {"a": 5.016, "b": 4.632, "c": 5.666, "beta": 91.19}, "sites": [["Fe", "4e", 0.219, 0.0263, 0.1667], ["O", "4e", 0.0817, 0.2257, 0.8891], ["F", "4e", 0.4241, 0.7353, 0.3734]], "relaxed_in": "r²SCAN+U (U = 2.5 eV on Fe)", "starting_structure": "a calculated one from the Materials Project"}, "values": {"mean_charges_e": {"Fe": 1.97, "O": -1.18, "F": -0.79}, "mean_basin_volumes_Å3": {"Fe": 7.8, "O": 12.7, "F": 12.4}}, "ground_state": {"method": "r²SCAN+U", "program": "our DFT code", "energy_above_hull_meV_per_atom": 14, "magnetic_order": "antiferromagnetic"}, "notes_on_the_results": {"notes": ["The remaining notes are on the crystal's structure and ground state.", "Another structure of this formula, one from the Materials Project in space group P4_2/m, lies 12 meV per atom below the crystal."]}, "run_times": {"this_property": ["Our DFT code, r²SCAN+U single point with Bader charges (12 atoms, 300 k-points, spin-polarised): 91 s on 16 vCPUs (Intel Xeon)."]}}